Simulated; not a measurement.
{"formula": "Ba3As2P4O16", "space_group": "C2/c", "property": "point defect", "of": {"defect": "Ge on As's site"}, "method": {"name": "r²SCAN supercell at one k-point, searched from several starting structures in PBEsol, relaxed in VASP, given its energies by single points in our DFT code, corrected for its size, and set against HSE06's band edges", "program": "VASP 6.6.1 for the supercells' structures, with our DFT code for their energies, our DFT code for the band edges and the permittivity, and pydefect 0.10.1 for the correction", "known_error": "Twenty donors' levels were 0.15 eV from measured ones on average, but the seven deeper than 0.1 eV were 0.4 off and the worst 1.4; formation energies were 0.5 eV off for Schottky and Frenkel pairs, nearly all in halides, and a like calculation of neutral oxygen vacancies was 0.8 eV off. All those tests but the oxygen vacancies' had VASP's energies for the supercells, and not our DFT code's. The cells weren't relaxed again in our DFT code, which would usually change the energies only slightly. A capture's relaxation and emission peak are more sensitive to that."}, "notes": ["Charges from +1 to −1 were calculated, in a supercell of 100 atoms whose images lie 11.2 Å apart. There, at one mean-value k-point, away from Γ, VASP relaxed ten defect structures with PBEsol, and then, with r²SCAN, the best at each charge that the defect held. A relaxation stops, often at its first step in the second functional, once it is predicted to gain under 4 meV more in the first or 8 meV in the second, and that gain is counted. One that runs out of steps may have up to 50 meV left. The size correction (after Kumagai and Oba) uses a static permittivity of 7.0 to 10.0 by axis.", "The remaining notes are on the crystal's structure and ground state.", "The gap in r²SCAN is typically 20 to 30% too narrow, by our tests."], "caution": "Some of these results are doubtful; see the notes after them.", "structure": {"cell": {"a": 20.761, "b": 8.51, "c": 8.934, "beta": 107.73}, "sites": [["Ba", "4e", 0, 0.0321, 0.25], ["Ba", "8f", 0.2125, 0.0695, 0.7742], ["As", "8f", 0.0946, 0.4818, 0.6779], ["P", "8f", 0.1185, 0.2011, 0.0099], ["P", "8f", 0.1413, 0.3057, 0.4436], ["O", "8f", 0.0657, 0.2972, 0.3834], ["O", "8f", 0.0838, 0.07, 0.072], ["O", "8f", 0.0844, 0.3641, 0.0389], ["O", "8f", 0.1027, 0.1924, 0.8319], ["O", "8f", 0.163, 0.381, 0.6169], ["O", "8f", 0.1647, 0.4337, 0.339], ["O", "8f", 0.1823, 0.1588, 0.4561], ["O", "8f", 0.1945, 0.2054, 0.0928]], "relaxed_in": "r²SCAN", "starting_structure": "a guess, made by putting other elements into another crystal's structure, and relaxing or resizing it with learned potentials"}, "values": {"host_band_gap_eV": 6.17, "stable_charges": [1, -1], "transition_levels": [{"charges": "+1/-1", "above_valence_band_eV": 2.5, "below_conduction_band_eV": 3.67}], "formation_energy_with_fermi_level_at_valence_band_top_eV": {"+1": -0.57, "0": 2.23, "-1": 4.42}, "formation_energy_with_fermi_level_in_mid_gap_eV": 1.34, "growth_for_these_energies": {"favours_the_defect": "most", "chemical_potentials_from_elements_at_0_K_eV": {"Ge": -1.81, "As": 0.0}, "in_equilibrium_with": ["elemental As", "solid As₂O₃ from the Materials Project", "solid Ba₂P₂O₇ from the Materials Project", "solid BaGe(PO₄)₂ from the Materials Project"]}, "capture_of_a_carrier": {"charge_before": 0, "captures": "electron", "zero_phonon_line_eV": 3.98, "relaxation_energy_eV": 1.88, "mean_phonon_energy_meV": 68, "huang_rhys_factor": 27.8, "classical_barrier_to_nonradiative_capture_eV": 0.58, "emission_peak_if_radiative_eV": 2.09, "emission_width_at_300_K_eV": 0.9}}, "ground_state": {"method": "r²SCAN", "program": "our DFT code", "energy_above_hull_meV_per_atom": 0, "magnetic_order": "none"}, "notes_on_the_results": {"notes": ["Aligned by the mean electrostatic potential, HSE06's valence-band top lies 0.79 eV below r²SCAN's, and its conduction-band bottom 0.40 eV above r²SCAN's, whose gap is 4.98 eV with the supercell's settings. Unless it is said below, a deep level stays put while those edges move, so its depth changes by that edge's shift.", "The formation energies and levels are from single points in our DFT code with r²SCAN, at the same k-point, on the structures that VASP relaxed: the perfect cell's and the defect's at charges of +1, 0 and −1. The elements' energies are our DFT code's too, as the chemical potentials are. The structures, the spins, the orbitals that decide which states count and the relaxation that follows a capture are VASP's. So are r²SCAN's own gap and band edges above, and the energy by which the perfect crystal traps a carrier, which therefore compares only roughly with the energies here.", "The level (+1/−1) takes more than one electron at once (negative U), and there the charge 0 lies 0.31 eV higher.", "At a charge of −1, it has 3 O at 1.88 to 2.05 Å, where As had 3 O at 1.77 to 1.88 Å. At a charge of +1, it has 5 O at 1.79 to 2.05 Å, where As had 3 O at 1.77 to 1.88 Å, and lies 0.4 Å off the site, and one O atom has moved 1.3 Å towards the defect's site.", "At a charge of 0 the defect can capture an electron from the conduction-band bottom, which frees 3.98 eV. The atoms then move, by 4.8 amu^½ Å in mass-weighted distance, and give 1.88 eV to phonons, so the emission peaks at 2.09 eV. Of that relaxation, 0.38 eV is the correction for the cell's size, mostly for the ions' polarisation beyond it. The motion and its forces are only those within the cell. By the forces that set off that motion, the phonons' mean energy is 68 meV, and so the Huang–Rhys factor is 28. That makes the band 0.84 eV wide at half its height in the cold, and 0.90 eV at 300 K. The two states' parabolas cross 0.58 eV up, which is the classical barrier to capture without light. Any error in HSE06's gap passes into these energies. This capture is at the level (0/−1), 2.19 eV above the valence-band top and 3.98 eV below the conduction-band bottom. That isn't among the levels above, since the state at a charge of 0 misses being stable by 0.31 eV where it comes nearest. In that state, with one unpaired electron and 50% of the atoms' spin on one Ge, it has 4 O at 1.86 to 2.26 Å, where As had 3 O at 1.77 to 1.88 Å. Stiff modes rule the phonons' mean energy, so the Huang–Rhys factor is a lower bound. The electron is taken from its band's edge, though by this method it first traps itself in this crystal, by 2.13 eV, which would lower the zero-phonon line by as much. In our tests in GaN, this method's emission peaks were 0.15 to 0.9 eV too low.", "O₂ is taken as no richer than at 1000 K and 1 bar, and all else is at 0 K. With the Fermi level less than 0.57 eV above the valence-band top, or less than 1.74 eV below the conduction-band bottom, its energy is below zero, so it would form until it had pushed the Fermi level back.", "Only the nearest neighbours are listed, so longer bonds may be left out. HSE06 often makes so wide a gap too narrow, by a few tenths of an eV or, in the widest, by over 2 eV, so levels may lie further from one edge or both than is given, and one just inside the true gap may be missed. The edges' error also passes into the formation energies of charged states, and of those with a shallow or localised carrier."]}, "run_times": {"this_property": ["Our DFT code, r²SCAN single point (50 atoms, 15 k-points): 16 s on 16 vCPUs (Intel Xeon).", "Our DFT code, HSE06 single point with band energies (50 atoms, 9 k-points, bands at 3 k-points): 8.6 min on 16 vCPUs (Intel Xeon).", "Our DFT code, r²SCAN single point with band energies (50 atoms, 36 k-points, bands at 4 k-points): 11 s on 16 vCPUs (AMD EPYC).", "Our DFT code, r²SCAN DFPT Γ-point phonons, permittivity and Born charges with their ground state (50 atoms, 15 k-points, further k-points of its own for the field's response): 4.7 min on 16 vCPUs (Intel Xeon).", "pydefect, finite-size charge corrections, 11 runs: 2 to 4 s each on 4 vCPUs (AMD EPYC), summing to 29 s.", "Our DFT code, r²SCAN single point, 4 runs (100 atoms, 1 k-point): from 41 s (charged cell) to 76 s (spin-polarised) on 4 vCPUs (Intel Xeon), summing to 3.9 min.", "Its runs, timed or not, include those on the perfect crystal, and any on an element, but not those behind its hull of competing phases."]}}